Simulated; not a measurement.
{"formula": "Y5PdIn4", "space_group": "P4/mmm", "property": "Bader charges", "method": {"name": "r²SCAN, with Bader's analysis of the density", "program": "our DFT code", "known_error": "In our tests on over 100 crystals, our DFT code's and VASP's mean charges of an element differed by 0.01 e in the median, and by about 0.3 e at most, in perchlorates, where our DFT code's match a calculation with all the electrons."}, "notes": ["Sites are numbered by element in the order of the structure's list, and are given only where an element's atoms differ by 0.05 e or more.", "A Bader charge is not an oxidation state: in a salt it's usually smaller, and in an alloy it also counts how the atoms share the space.", "Our own script averages the atoms' charges, and gives any maximum of the density on a bond between two like atoms of a non-metal or metalloid to those atoms.", "Electrons between the atoms, as in an electride, count as an atom's unless the density has a maximum there."], "caution": "The crystal's structure or ground state is in some doubt; see the notes after the results.", "values": {"mean_charges_e": {"Y": 1.45, "Pd": -1.78, "In": -1.37}, "charges_of_unlike_sites_e": {"Y1": 1.37, "Y2": 1.38, "Y3": 1.56}, "mean_basin_volumes_Å3": {"Y": 17.9, "Pd": 28.3, "In": 34.2}}, "structure": {"cell": {"a": 3.514, "c": 20.611}, "sites": [["Y", "1a", 0, 0, 0], ["Y", "2g", 0, 0, 0.2084], ["Y", "2g", 0, 0, 0.4165], ["Pd", "1d", 0.5, 0.5, 0.5], ["In", "2h", 0.5, 0.5, 0.1042], ["In", "2h", 0.5, 0.5, 0.3119]], "relaxed_in": "r²SCAN", "starting_structure": "a calculated one from the Alexandria database"}, "ground_state": {"method": "r²SCAN", "program": "our DFT code", "energy_above_hull_meV_per_atom": 46, "magnetic_order": "antiferromagnetic", "kind_of_order_is_decided_in_this_method": false}, "notes_on_the_results": {"notes": ["The remaining notes are on the crystal's structure and ground state.", "The magnetic order is undecided, since the lowest states are too close to rank with confidence. DFT often gives a metal weak moments that the real one lacks, so this one's may not be real."]}, "run_times": {"this_property": ["Our DFT code, r²SCAN single point with Bader charges (20 atoms, 196 k-points, spin-polarised): 81 s on 16 vCPUs (AMD EPYC)."]}}